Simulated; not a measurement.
{"formula": "BaHf(PO4)2", "space_group": "C2/m", "property": "point defect", "of": {"defect": "interstitial Ba"}, "method": {"name": "HSE06 supercell at one k-point, with the atoms held where r²SCAN left them after a search in PBEsol, and corrected for its size", "program": "VASP 6.6.1, with our DFT code for the band gap and the permittivities, and pydefect 0.10.1 for the correction"}, "notes": ["Charges from +2 to −2 were calculated, in a supercell of 48 atoms whose images lie 9.5 Å apart. There, at one mean-value k-point, away from Γ, VASP relaxed 13 defect structures with PBEsol, and then, with r²SCAN, the best at each charge that the defect held. A relaxation stops, often at its first step in the second functional, once it is predicted to gain under 4 meV more in the first or 8 meV in the second, and that gain is counted. One that runs out of steps may have up to 50 meV left. The size correction (after Kumagai and Oba) uses a static permittivity of 8.1 to 17.8 by axis.", "A charge more negative than 0 would be unusual for this defect, and isn't counted.", "Each charge's spin was chosen at a k-point that splits degenerate levels, and in PBEsol unless another came close there, so a higher one may be the true one. Only its likeliest places were calculated, so a lower one may have been missed. Only the nearest neighbours are listed, so longer bonds may be left out.", "The remaining notes are on the crystal's structure and ground state.", "The gap in r²SCAN is typically 20 to 30% too narrow, by our tests."], "caution": "Some of these results are doubtful; see the notes after them.", "structure": {"cell": {"a": 8.546, "b": 5.313, "c": 7.892, "beta": 93.46}, "sites": [["Ba", "2a", 0, 0, 0], ["Hf", "2c", 0, 0, 0.5], ["P", "4i", 0.3636, 0, 0.719], ["O", "4i", 0.2282, 0, 0.5828], ["O", "4i", 0.313, 0, 0.8991], ["O", "8j", 0.0349, 0.2637, 0.3111]], "relaxed_in": "r²SCAN", "starting_structure": "a calculated one from the Materials Project"}, "values": {"host_band_gap_eV": 6.82, "stable_charges": [2, 1, 0], "further_charges_may_be_stable": true, "transition_levels": [{"charges": "+2/+1", "above_valence_band_eV": 6.13, "below_conduction_band_eV": 0.7}, {"charges": "+1/0", "above_valence_band_eV": 6.36, "below_conduction_band_eV": 0.46}]}, "ground_state": {"method": "r²SCAN", "program": "our DFT code", "energy_above_hull_meV_per_atom": 0, "magnetic_order": "none"}, "notes_on_the_results": {"notes": ["VASP then ran HSE06 on four of the defect's structures and on the perfect cell, with the atoms held. Those are the states that were stable in r²SCAN or might become so, and the hybrid hasn't tested any other charge. The valence-band top is the perfect cell's highest level, moved by r²SCAN's step from its k-point to the true top, and the gap of 6.8 eV is HSE06's by our DFT code. These values leave out spin–orbit coupling, which narrows the ground state's gap by 0.02 eV.", "As the Fermi level rises through the gap, the defect's charge seems to go from +2 to +1, then 0, then −1. (+2/+1) lies 6.13 eV above the valence-band top and 0.70 eV below the conduction-band bottom. (+1/0) lies 6.36 eV above the valence-band top and 0.46 eV below the conduction-band bottom. (0/−1) isn't settled, and came out 6.51 eV above the valence-band top and 0.31 eV below the conduction-band bottom.", "Counting from the valence-band top, the study from r²SCAN's energies, in the same gap, has (+2/+1) at 5.37 eV; (+1/0) not settled. That study's energy at a charge of +1 isn't plain r²SCAN's, whose self-interaction tends to spread a carrier. The trapped electron's energy is taken from its orbital, as calculated in the same structure without that carrier.", "At a charge of +2, it has 10 O at 2.56 to 2.94 Å and 2 P at 3.05 Å. At a charge of +1, with one unpaired electron and 81% of the atoms' spin on one Hf, it has 10 O at 2.58 to 2.93 Å and 2 P at 3.01 to 3.08 Å. At a charge of 0, with two unpaired electrons and 80% of the atoms' spin on two Hf, it has 10 O at 2.63 to 3.06 Å and 2 P at 3.00 to 3.06 Å. At a charge of −1, with one unpaired electron and 90% of the atoms' spin on three Hf, it has 10 O at 2.70 to 3.10 Å and 3 P at 3.04 to 3.27 Å.", "With self-interaction taken out, the study in r²SCAN traps an electron 1.46 eV from the conduction-band bottom, at a charge of +1. Methods can differ by half an eV or more on such a carrier, even on one structure.", "At a charge of −1 the defect has more electrons than its kind usually holds. The extra electrons may be trapped on the host's atoms beside it, and no run shows whether they would be lower if trapped far away.", "The charge +1 is stable by only 0.12 eV, which is within this method's error, so it may not be stable at all. HSE06 often makes so wide a gap too narrow, by a few tenths of an eV or, in the widest, by over 2 eV, so levels may lie further from one edge or both than is given, and one just inside the true gap may be missed."], "on_the_method": {"known_error": "This sort of defect wasn't checked systematically, but donors' levels deeper than 0.1 eV were 0.3 eV from measured ones on average, and anion vacancies' 0.5 eV."}}, "run_times": {"this_property": ["Our DFT code, r²SCAN single point (12 atoms, 48 k-points): 9 s on 4 vCPUs (AMD EPYC).", "Our DFT code, HSE06 single point with band energies (12 atoms, 30 k-points, bands at 3 k-points): 56 s on 16 vCPUs (AMD EPYC).", "Our DFT code, r²SCAN single point with band energies (12 atoms, 108 k-points, bands at 4 k-points): 10 s on 4 vCPUs (AMD EPYC).", "Our DFT code, r²SCAN DFPT Γ-point phonons, permittivity and Born charges with their ground state (12 atoms, 48 k-points, further k-points of its own for the field's response): 26 s on 16 vCPUs (AMD EPYC).", "pydefect, finite-size charge corrections, 25 runs: 2 to 4 s each on 4 vCPUs, summing to 57 s.", "Its runs, timed or not, include those on the perfect crystal, and the semilocal search for the defect's structures."]}}